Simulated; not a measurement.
{"formula": "La2Mn2C3", "space_group": "C2/m", "property": "orbital make-up of the electronic states", "method": {"name": "r²SCAN, with Löwdin's projections of the states", "program": "our DFT code", "known_error": "In our tests on 61 crystals, our DFT code and VASP agreed within 0.05 eV on a centre and 1 point on a share nine times in ten, but another choice of orbitals often changes a share by 10 to 60% of itself, and typically moves a centre by 0.1 eV, or by 0.3 for an early metal's d and 0.7 for a metal's p."}, "notes": ["Our DFT code projects the states on free atoms' orbitals, made orthogonal by Löwdin's method, and our own script averages over energy, so counts and shares are approximate.", "A shell's centre is the mean energy of the middle 80% of its filled states, over all its element's atoms, and its marks are the means around their 10% and 90% points. Its count includes its share of the bonds, so a formally empty shell has one too.", "Energies are from the Fermi level, and states are counted down to −12 eV, or −17 for La 5d and C 2p. A shell may have gaps between its marks, so its centre is a mean and needn't be a level. Weight in a distant band can pull a mark far out, and the centre too.", "Densities of states are of both spins, and are converged to about 5%, except beside narrow peaks and in dips. Those at the Fermi level are averaged over about 0.1 eV, so beside a steep edge they take in its tail.", "The rest of the states lies in shells that aren't named, such as most elements' outer s, or in no orbital, as between the atoms. Most metals' empty p shells aren't projected on, so their neighbours' counts and shares take in part of that weight.", "The d shell of La is wide enough to take in part of the neighbours' states, so its weight in the filled states and at the Fermi level can be too high.", "The f shell of La is empty in the free atom, so its count is mixed in from other states, and its weight in the filled states and at the Fermi level depends much on the projection.", "The remaining notes are on the crystal's structure and ground state.", "r²SCAN can give a metal moments that are too large, or that the real one lacks, and can choose the wrong order."], "structure": {"cell": {"a": 10.443, "b": 3.574, "c": 5.852, "beta": 104.26}, "sites": [["La", "4i", 0.3998, 0, 0.6851], ["Mn", "4i", 0.1599, 0, 0.9067], ["C", "2a", 0, 0, 0], ["C", "4i", 0.3004, 0, 0.2037]], "relaxed_in": "r²SCAN", "starting_structure": "a calculated one from the Alexandria database"}, "values": {"filled_shells": {"La 5d": {"electrons_per_atom": 2.1, "centre_eV": null, "lower_mark_eV": null, "upper_mark_eV": -0.4}, "La 4f": {"electrons_per_atom": 0.2, "centre_eV": -2.12, "lower_mark_eV": -6.7, "upper_mark_eV": -0.3}, "Mn 3d": {"electrons_per_atom": 5.7, "centre_eV": -2.68, "lower_mark_eV": -5.4, "upper_mark_eV": -0.5}, "C 2p": {"electrons_per_atom": 3.2, "centre_eV": -3.37, "lower_mark_eV": -4.9, "upper_mark_eV": -1.4}}, "states_at_the_fermi_level_per_eV_per_atom": 0.46, "mean_states_per_eV_per_atom_in_ranges_from_the_fermi_level": {"−1.5 to 0 eV": 0.6, "−0.3 to 0 eV": 0.48, "0 to 0.3 eV": 0.52, "0 to 1.5 eV": 0.6}, "shares_at_the_fermi_level_percent": {"Mn 3d": 42, "La 5d": 31, "C 2p": 16, "La 4f": 5, "the rest": 7}, "states_at_the_fermi_level_per_eV_per_atom_of_its_element": {"La 5d": 0.5, "La 4f": 0.08, "Mn 3d": 0.68, "C 2p": 0.17}}, "ground_state": {"method": "r²SCAN", "program": "our DFT code", "energy_above_hull_meV_per_atom": 84, "magnetic_order": "antiferromagnetic"}, "notes_on_the_results": {"notes": ["Part of La 5d lies far down, among the s bands, which pull its lower mark down to −9.7 eV, and can pull its centre too, which comes out at −3.11 eV, so neither is given as a value.", "Within 1.5 eV of the Fermi level the density of states, per eV and atom and averaged over about 0.1 eV, is highest (0.90) at +1.40 eV. Within 1.5 eV of the Fermi level it is lowest (0.33) at +0.55 eV."]}, "run_times": {"this_property": ["Our DFT code, r²SCAN single point with density of states (7 atoms, 726 k-points, 4,332-point k-mesh for the density of states, spin-polarised): 3.7 min on 16 vCPUs (Intel Xeon)."]}}